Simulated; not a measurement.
{"step": "(EtCp)* → cyclo[C(CHCH3)CHCHCHCH]* + H*", "abbreviations": {"EtCp": "ethylcyclopentadienyl, C7H9"}, "face": "CoSi₂(110)", "about": "Part of a network of reactions for the thermal atomic layer deposition of CoSi2 on itself. The slab was cut from the crystal at rev-vdW-DF2's lattice (a = 5.349 Å), and is 7.6 Å thick, with its lowest 60% of atoms held and Co and Si outermost. In rev-vdW-DF2 its surface energy is 16% above that of the lowest face that was tried, (111), at chemical potentials midway between those of the film's equilibria with its two neighbouring solids. In rev-vdW-DF2's tests of this slab with Cl, CO and an adatom, a finer k-mesh than the energies' moved an energy of adsorption by up to 0.03 eV (1.8%), a wider cell (where the site was the same) by 0.02 eV (1.3%), and more held layers by 0.03 eV (1.8%), where the percentages are of those energies' mean size.", "method": "Plane-wave PAW DFT in our DFT code. rev-vdW-DF2 made the structures and vibrations, from starts that learned potentials proposed, and r²SCAN+rVV10, optB88-vdW and RPBE are single points on those structures. optB88-vdW is close kin to rev-vdW-DF2, so their agreement shows little, and RPBE has no dispersion, so it binds large fragments too weakly. A star marks what is adsorbed. Each fragment is alone in its cell on a clean face, where a film that grows is crowded and rough. Energies are electronic, with no zero-point energy unless they say so. The slab is Co30Si60, with its lowest 54 atoms held, in a cell of 1.21 nm² by 25 Å, with a dipole correction. Its k-mesh is 2×2 shifted for structures and 3×3 shifted for energies, which are extrapolated from a Gaussian smearing of 0.2 eV. Each energy had a search for lower electronic states. rev-vdW-DF2's also tested for a magnet, and the other methods have spin only where it found one. Wavenumbers are with the slab held still, so by the reduced mass the stretch of a bond to one of its atoms is too low, by up to about half where that atom is much the lighter. Reactants and products are each at their lowest found, and apart, from runs that aren't among those timed here. Atoms count as bonded within 1.22 times the sum of their covalent radii plus 0.1 Å, and hollows of different stacking aren't told apart.", "search": "The learned potential PET-MAD began 18 scans and 40 guesses with the bonds half made, and refined the lowest, which it also tried at 24 other places. Another learned potential climbed from 32 copies of the lowest tops. DFT tried 3 of the lowest paths, and a lower one may exist. Moves between sites and conformers are taken to be faster than the step. One calculator jumped between all these structures, which is the likely cause of any warning on its trajectory's energy.", "known_errors": ["Against 15 barriers of small molecules on Ru, Rh, Ir and NiAl, derived from measurements (three are those of functionals that match molecular beams, one of them RPBE), the mean absolute error was 0.41 eV (46% of the mean size) in rev-vdW-DF2, 0.50 (55%) in r²SCAN+rVV10, 0.35 (39%) in optB88-vdW and 0.16 (18%) in RPBE. On average rev-vdW-DF2 put the 7 from the gas 0.56 eV (77%) too low, the 5 splittings on the surface 0.29 eV (31%) too low and the 3 recombinations 0.28 eV (22%) too high. In rev-vdW-DF2, 29 differences between them of over 0.2 eV (0.87 on average) were 58% off, and 86% had the right sign. So rev-vdW-DF2 missed our pass mark (0.2 eV and 25%, with differences under 50% off and 85% right in sign). RPBE met it. Trends between faces are barely tested. No measured case had a halogen, a precursor or a large ligand, or was on Mo or a silicide.", "A random 162 steps were searched again on PET-MAD alone, about three times as hard and from another seed. In rev-vdW-DF2 its top was over 0.1 eV lower (about 14% of a typical barrier) in 24, and that much higher in 11. Only 10 of the lower ones were converged saddles that lead to the products, and those were at most 0.5 eV lower.", "As a test of the program alone, VASP made r²SCAN+rVV10 single points on the same structures for 1099 steps of smaller fragments without spin. Its barriers differed from our DFT code's by a mean 0.004 eV (0.6% of their mean size), and by at most 0.03."], "outcome": "The top is a saddle that was converged on DFT's forces, with a negative curvature along its mode. DFT relaxations from its two sides gave the structures before and after it. Those could stop at 0.05 eV/Å, so either may be a shelf and no true minimum.", "top_above_the_reactants_eV": {"rev-vdW-DF2": 0.14, "r²SCAN+rVV10": 0.07, "optB88-vdW": 0.19, "RPBE": 0.58, "range": "0.51 eV, 208% of their mean size (0.12 eV without RPBE)"}, "reaction_energy_eV": {"rev-vdW-DF2": -0.24, "r²SCAN+rVV10": -0.39, "optB88-vdW": -0.23, "RPBE": 0.2, "range": "0.59 eV, 223% of their mean size (0.16 eV without RPBE)", "signs": "differ, but only by RPBE's"}, "rates": {"about": "By transition-state theory, at kT/h over the highest in free energy of the top and the two sides, with no tunnelling, diffusion or count of equivalent paths. Where two fragments meet, a constant is per site, and is to be multiplied by both coverages. The adsorbate's atoms vibrate harmonically on a rigid slab, with imaginary modes and those under 50 cm⁻¹ raised to that, which understates the entropy of what is loosely bound.", "°C": [200, 300, 400], "forward": {"rev-vdW-DF2_zero_point_change_to_the_top_eV": -0.12, "rev-vdW-DF2_prefactor_over_the_top_at_300_°C_per_s": "1.4e+11", "log10_rate_constant_per_s": {"rev-vdW-DF2": [10.9, 11.0, 11.0], "r²SCAN+rVV10": [11.6, 11.5, 11.5], "optB88-vdW": [10.4, 10.5, 10.6], "RPBE": [6.2, 7.0, 7.6], "range": [5.4, 4.5, 3.9], "range_without_RPBE": [1.2, 1.0, 0.9]}}, "backward": {"rev-vdW-DF2_zero_point_change_to_the_top_eV": -0.03, "rev-vdW-DF2_prefactor_over_the_top_at_300_°C_per_s": "9.2e+12", "log10_rate_constant_per_s": {"rev-vdW-DF2": [9.1, 9.8, 10.3], "r²SCAN+rVV10": [8.2, 9.1, 9.7], "optB88-vdW": [8.7, 9.5, 10.1], "RPBE": [9.1, 9.8, 10.3], "range": [0.9, 0.7, 0.6], "range_without_RPBE": [0.9, 0.7, 0.6]}}}, "in_rev-vdW-DF2": {"apart": {"(EtCp)*": "C to 1 Co and 1 Si (×2); C to 1 Co", "cyclo[C(CHCH3)CHCHCHCH]*": "C to 1 Co (×2); C to 1 Si (×4)", "H*": "H to 1 Co and 1 Si"}, "along_the_path": {"before": {"eV_against_the_top_on_the_structures_mesh": -0.09, "parting_C5–H6_Å": 1.22, "bonded": "C to 1 Co (×2); H to 1 Co; C to 1 Si (×4)"}, "top": {"eV_against_the_top_on_the_structures_mesh": 0.0, "parting_C5–H6_Å": 1.54, "bonded": "C to 1 Co (×2); H to 1 Co; C to 1 Si (×4)"}, "after": {"eV_against_the_top_on_the_structures_mesh": -0.27, "parting_C5–H6_Å": 2.3, "bonded": "C to 1 Co (×2); H to 1 Co and 1 Si; C to 1 Si (×4)"}}, "at_the_top": {"bonds_to_the_slab_Å": {"C5–Co(s)": [2.16], "H6–Co(s)": [1.53], "C8–Co(s)": [2.1], "C9–Si(s)": [1.95], "C11–Si(s)": [1.96], "C13–Si(s)": [1.96], "C15–Si(s)": [1.95]}, "own_bonds_Å": {"C1–C5": 1.51, "C5–C8": 1.43, "C8–C9": 1.51, "C9–C11": 1.54, "C11–C13": 1.59, "C8–C15": 1.51, "C13–C15": 1.53}, "bader_charge_e": -2.31, "bader_charges_e": {"C1": 0.03, "C5": -0.06, "C8": -0.12, "C9": -0.56, "C11": -0.57, "C13": -0.57, "C15": -0.56}, "work_function_eV": {"clean": 5.09, "with_it": 4.22}, "d_band_centre_of_the_bonded_atoms_when_clean_eV": -1.17, "largest_move_of_a_slab_atom_Å": 0.61, "wavenumbers_cm-1": "728i 109 145 210 224 230 295 324 350 415 464 500 512 596 615 643 716 777 850 926 941 964 987 992 1009 1044 1057 1085 1092 1134 1164 1182 1203 1223 1293 1362 1388 1435 1441 1900 2926 2932 2943 2958 2969 2988 2999 3019", "structure_Å": "C1 0.00 0.00 3.22; H2 0.47 0.16 4.20; H3 -0.99 -0.44 3.38; H4 -0.15 0.98 2.74; C5 0.87 -0.92 2.39; H6 -0.16 -1.39 1.35; H7 0.94 -1.94 2.80; C8 2.10 -0.45 1.81; C9 2.48 1.00 1.67; H10 2.09 1.64 2.48; C11 4.01 1.06 1.54; H12 4.46 1.58 2.40; C13 4.54 -0.44 1.53; H14 5.20 -0.57 2.40; C15 3.31 -1.34 1.65; H16 3.39 -2.09 2.46; Co(s) 0.79 -0.94 0.24; Si(s) 1.58 1.39 -0.01; Si(s) 4.45 2.18 -0.01; Si(s) 5.60 -1.02 -0.01; Si(s) 2.86 -2.24 -0.02"}}, "run_times": ["a search for a fragment's poses with the learned potential PET-MAD (106 atoms): 738 s on 16 vCPUs (AMD EPYC).", "a search for a step's saddles with the learned potential PET-MAD (106 atoms): 1,188 s on 16 vCPUs (Intel Xeon).", "rev-vdW-DF2 search for a saddle and its ends in our DFT code, with the learned potential PET-MAD choosing the steps, 2 runs (106 atoms): 717 to 995 s each on 16 vCPUs (Intel Xeon).", "rev-vdW-DF2 relaxation of a slab in our DFT code (90 atoms): 25 s on 16 vCPUs (AMD EPYC).", "rev-vdW-DF2 single point on a slab in our DFT code, with a search for lower electronic states, 3 runs (90 to 106 atoms): 59 to 470 s each on 16 vCPUs (AMD EPYC, Intel Xeon).", "r²SCAN+rVV10 single point on a slab in our DFT code, with a search for lower electronic states, 2 runs (90 to 106 atoms): 132 to 510 s each on 16 vCPUs (AMD EPYC, Intel Xeon).", "optB88-vdW single point on a slab in our DFT code, with a search for lower electronic states, 2 runs (90 to 106 atoms): 53 to 154 s each on 16 vCPUs (AMD EPYC, Intel Xeon).", "RPBE single point on a slab in our DFT code, with a search for lower electronic states, 2 runs (90 to 106 atoms): 37 to 38 s each on 16 vCPUs (AMD EPYC).", "searches for saddles and their ends with a learned potential, and not DFT (106 atoms): 10 s on one shared H100.", "rev-vdW-DF2 force constants of an adsorbate by finite differences in our DFT code, 3 runs (106 atoms): 569 to 822 s each on 16 vCPUs (AMD EPYC, Intel Xeon)."]}